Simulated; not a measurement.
{"formula": "Cu2HgO4", "space_group": "I4_1/amd", "property": "surface energy and band edges", "of": {"face": "(1 0 5)", "terminations": ["O, with HgO (out of HgO3) at 0.35 Å, 2 Cu (out of 3 Cu) at 0.64 Å and HgO3 at 0.97 Å beneath it as cut", "Cu (out of 3 Cu), with 2 O (out of HgO3) at 0.38 Å and Cu at 1.08 Å beneath it as cut"]}, "method": {"name": "r²SCAN on a slab, with HSE06 for the band edges that are marked so", "program": "dft", "known_error": "In our tests on ten faces, ionisation energies were on average 0.4 eV off in HSE06 and 0.8 in r²SCAN, and up to 1.1 and 1.7 too low (MgO), and seven faces' affinities 0.3 and 0.4 eV off on average, and up to 0.9 and 1.2; the surface energy is untested."}, "notes": ["The band edges given are the crystal's own.", "The surface stress is rough: in our test on one face of a metal, it went from 0.8 to 1.9 N/m with the mesh and the thickness.", "The cut isn't flat, but goes round some atoms.", "The cut breaks 4.9 Hg–O (2.24 Å) and 2.5 Cu–O (1.83 Å) bonds per nm², for the two new faces together.", "The slab's two sides differ, so its energy and stress are their means, and any pair of numbers is in the order of the terminations.", "The slab is bare and stoichiometric. A learned potential (PET-OMat) chose its cut and starting positions, from which r²SCAN relaxed it, with its middle held. A reconstruction may have been missed.", "The values leave out spin–orbit coupling.", "The remaining notes are on the crystal's structure and ground state.", "r²SCAN binds monovalent Cu in oxides too weakly against divalent Cu and the metal, by about 0.1 eV for each Cu atom in our test against measurement. So it makes Cu₂O unstable against CuO and Cu, though the real one is stable.", "In our tests on oxides and fluorides of Cu or Ag that is beyond divalent, the gap in r²SCAN was typically 45 to 65% narrower than HSE06's, which may itself be too wide."], "caution": "Some of these results are doubtful; see the notes after them.", "values": {"mean_surface_energy_J_per_m2": 0.72, "ionisation_energy_eV": [6.46, 7.04], "electron_affinity_eV": [5.77, 6.36], "ionisation_energy_hse06_eV": [7.45, 8.0], "electron_affinity_hse06_eV": [5.34, 5.89], "work_function_eV": [6.08, 6.66], "mean_tensile_surface_stress_averaged_over_directions_N_per_m": -0.2, "outer_atoms_move_out_from_slab_middle_A": [{"O": -0.34}, {"Cu": -1.07}]}, "structure": {"origin_choice": 2, "cell": {"a": 5.452, "c": 11.724}, "sites": [["Cu", "8c", 0, 0, 0], ["Hg", "4b", 0, 0.25, 0.375], ["O", "16h", 0, 0.0283, 0.7651]], "relaxed_in": "r²SCAN", "starting_structure": "a guess, made by putting other elements into another crystal's structure, and relaxing or resizing it with learned potentials", "slab": {"atoms": 112, "thickness_A": 17.2, "surface_cell": {"a": 5.45, "b": 15.08, "gamma": 100.4}}}, "ground_state": {"method": "r²SCAN", "program": "dft", "energy_above_hull_meV_per_atom": 40, "magnetic_order": "none"}, "notes_on_the_results": {"notes": ["Relaxing forms new Cu–O bonds of 1.85 Å in place of severed ones.", "It moves Hg atoms by up to 1.4 Å, so the values are of a face that has rearranged, and may no longer end as it was cut.", "The slab has no gap, because its faces have states of their own or charge passes between them. Moments or a larger reconstruction could open a gap and lower the energy.", "HSE06 was run on a mesh that is coarse for a slab with no gap, so its band edges are less sure.", "Another cut of this face gives 0.78 J/m², as the mean of its two sides.", "The remaining notes are on the crystal's structure and ground state.", "Another structure of this formula, one built by analogy with a form of Cu₂CdO₄, in space group I4_1/a, lies 40 meV per atom below the crystal."]}, "run_times": {"this_property": ["The learned potential PET-OMat, first guess at the structure, which DFT may not use (14 atoms): 8 s on 4 vCPUs (AMD EPYC).", "The learned potential PET-OMat, screening and relaxations of candidate slabs, 3 runs (at most 128 atoms): from 1.9 min (1 face) to 10 min (12 faces) on 16 vCPUs (AMD EPYC), summing to 14 min.", "r²SCAN single point, 25 runs: from 16 s (28 atoms, 96 k-points) to 15 min (168 atoms, 30 k-points, cell with vacuum) on 16 vCPUs (AMD EPYC), summing to 97 min.", "r²SCAN single point (14 atoms, 192 k-points): 30 s on 4 vCPUs (AMD EPYC).", "r²SCAN relaxation in a fixed cell, 13 runs (cell with vacuum): from 49 s (56 atoms, 9 k-points, 6 steps) to 17 min (168 atoms, 16 k-points, 10 steps) on 16 vCPUs (AMD EPYC), summing to 62 min.", "r²SCAN single point with band energies, 2 runs (cell with vacuum): 2.1 min (84 atoms, 16 k-points, bands at 16 k-points) and 5.4 min (168 atoms, 9 k-points, bands at 14 k-points) on 16 vCPUs (AMD EPYC).", "r²SCAN single point with band energies, 2 runs (14 atoms, bands at 1 k-point): 7 s (75 k-points) and 9 s (147 k-points) on 4 vCPUs (AMD EPYC).", "HSE06 single point with band energies (14 atoms, 75 k-points, bands at 3 k-points): 20 s on 16 vCPUs (AMD EPYC).", "HSE06 single point, 3 runs (cell with vacuum): from 3.3 min (56 atoms, 9 k-points) to 14 min (70 atoms, 8 k-points) on 16 vCPUs (AMD EPYC), summing to 29 min.", "Together these used 56 vCPU-hours.", "These runs were for 6 cuts of its faces together."]}}